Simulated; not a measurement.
{"formula": "GdAl0.25Ga0.75O3", "space_group": "Pnma", "property": "random alloy", "of": {"alloy": "GdAl1-xGaxO3", "x": 0.75}, "method": {"name": "r²SCAN on a special quasirandom cell of 80 atoms, at 0 K and without the entropy of mixing; the gap is HSE06's without spin–orbit coupling, from that cell's highest filled level to its lowest empty one", "program": "The DFT code, and icet 4.0 for the arrangement"}, "notes": ["The gap is that of one small arrangement, whose outermost levels may lie on a few atoms, so it can differ in a larger cell.", "In our tests two codes' mixing energies differed by up to 1.3 meV per atom, which here would be 0.03 eV in the interaction parameter.", "r²SCAN can choose the wrong magnetic order for an end member, or give one to a crystal that really has none.", "The cell holds only 4 Al atoms, so it is a rough stand-in for a random alloy.", "The distances are means over each shared site's 6 nearest atoms.", "Our list of phases has no other structure of this formula, so none was compared."], "values": {"band_gap_eV": 6.13, "mixing_energy_meV_per_atom": 4.6, "interaction_parameter_eV_per_shared_site": 0.123, "formation_energy_eV_per_atom": -3.094, "net_spin_moment_μB_per_atom": 0.0, "mean_sizes_of_spin_moments_in_atomic_spheres_μB": {"Gd": 6.86}, "density_g_per_cm3": 7.97, "volume_Å3_per_atom": 11.02, "volume_above_vegards_law_percent": 0.1, "mean_nearest_neighbour_distances_Å": {"Al–O": 1.93, "Ga–O": 1.98}}, "structure": {"cell": {"a": 5.485, "b": 7.572, "c": 5.305}, "sites": [["Gd", "4c", 0.0562, 0.25, 0.4862], [{"Al": 0.25, "Ga": 0.75}, "4a", 0, 0, 0], ["O", "4c", 0.4745, 0.25, 0.5911], ["O", "8d", 0.2036, 0.5478, 0.7032]], "relaxed_in": "r²SCAN", "starting_structure": "one between the relaxed GdAlO3 and GdGaO3, both begun in the structure of GdAlO3, which is a measured one from the Crystallography Open Database"}, "ground_state": {"method": "r²SCAN", "program": "dft", "energy_above_hull_meV_per_atom": 23}, "notes_on_the_results": {"notes": ["Among measured and predicted phases the hull is of Gd3Ga5O12 (Ia-3d), GdAlO3 (Pnma) and Gd3GaO6 (Cmc2_1), and lies 18 meV per atom below the end members in this structure, from which the mixing energy is taken.", "The cell's spins were started in the antiferromagnetic order that was found for GdGaO3. No other start was tried, so a lower state may exist, and a real alloy's spins may be disordered. The mixing energy is taken from each end member's own lowest state, which for GdAlO3 is antiferromagnetic.", "The structure is the supercell's average, in GdAlO3's symmetry, and the atoms lie up to 0.07 Å from its sites. A learned potential took the relaxation's first steps, and DFT finished it.", "The formation energy is relative to ferromagnetic hcp Gd, fcc Al, α-Ga and O₂ molecules."], "on_the_method": {"known_error": "In our tests on 19 crystals other than halides to which it gave over 6 eV, HSE06 missed the measured gap, mostly an edge of absorption, by 0.65 eV on average, and was usually too narrow."}}, "run_times": {"this_property": ["r²SCAN single point, 23 runs (20 atoms, spin-polarised): from 13 s (54 k-points, light settings) to 69 s (200 k-points) on 4 vCPUs, summing to 8.6 min.", "r²SCAN single point, 22 runs (spin-polarised): from 7 s (40 atoms, 3×3×3 k-mesh, light settings) to 4.0 min (80 atoms, 48 k-points) on 16 vCPUs (AMD EPYC), summing to 9.2 min.", "r²SCAN relaxation, 4 runs (spin-polarised): from 8 s (20 atoms, 54 k-points, 6 steps) to 4.2 min (80 atoms, 3×3×3 k-mesh, 4 steps) on 16 vCPUs (AMD EPYC), summing to 4.9 min.", "r²SCAN single point with band energies, 5 runs (spin-polarised): from 32 s (20 atoms, 200 k-points, bands at 81 k-points) to 7.0 min (80 atoms, 48 k-points, bands at 37 k-points) on 16 vCPUs (AMD EPYC), summing to 14 min.", "r²SCAN single point with band energies, 2 runs (20 atoms, 200 k-points, spin-polarised): 1.7 min (bands at 22 k-points) and 2.5 min (bands at 18 k-points) on 4 vCPUs (Intel Xeon Platinum 8488C).", "The learned potential PET-OMat, first guess at the structure, which DFT may not use (20 atoms): 8 s on 4 vCPUs (Intel Xeon).", "The learned potential PET-OMat, relaxations of the shaken end members, with the choice of their supercell (80 atoms): 21 s on 4 vCPUs (Intel Xeon).", "icet and the learned potential PET-OMat, search for a special quasirandom structure, and its relaxation to start DFT from (80 atoms): 23 s on 4 vCPUs (Intel Xeon).", "HSE06 single point with band energies (80 atoms, 8 k-points, bands at 1 k-point, spin-polarised): 4.6 min on 32 vCPUs (AMD EPYC).", "Together these used 11 vCPU-hours.", "Its runs, timed or not, include those on its pure end members."]}}